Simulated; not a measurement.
{"formula": "PdNpI6", "space_group": "C2/m", "property": "electric field gradients and quadrupole couplings", "method": {"name": "r²SCAN+rVV10", "program": "dft", "known_error": "In our tests on 74 crystals, none a known magnet or with a U, 83 quadrupole couplings lay typically 10% from the measured ones, but small ones can be far off, and in four salts with nearly degenerate d orbitals Fe's Mössbauer splittings were mostly 1.6 to 3 times too large."}, "notes": ["The gradients are for atoms at rest. Vzz is the tensor's principal value of largest size. A coupling is the size of eQVzz/h, for the isotope's tabulated quadrupole moment Q (Stone, IAEA, INDC(NDS)-0833, 2021). A site's number counts its element's sites in the structure's order.", "Spin–orbit coupling is left out, which can move the gradients at and beside Np and I. In our tests it moved some heavy elements' by next to nothing, and Bi's in Bi₂Se₃ by over half.", "The gradients are those of the magnetic state, whose order, uneven filling of the orbitals or slight distortion can give a site a gradient or an asymmetry that the structure's symmetry forbids. Where it makes a site's atoms differ, the largest is given. An NQR line leaves out the hyperfine field of that order, which would split it.", "The remaining notes are on the crystal's structure and ground state.", "A partly filled 5f shell has several states in r²SCAN, and a calculation can end in one that is up to 0.1 eV per atom above the lowest, with another gap and another ranking of the magnetic orders.", "The ground state's moments on neptunium are the spins alone, without the orbital moments that spin–orbit coupling brings. The real moments on neptunium, and their order, may be quite different, or they may vanish.", "r²SCAN puts the filled 5f levels of neptunium too high and the empty ones too low, so the real gap may be much wider than r²SCAN's, as it was by 1.5 to 2 eV in our tests of three dioxides.", "With spin–orbit coupling a gap in r²SCAN+rVV10 is usually too narrow, so it needn't be nearer the real one than the gap without.", "r²SCAN+rVV10 can choose the wrong magnetic order, or give one to a crystal that really has none."], "caution": "The crystal's structure or ground state is in some doubt; see the notes after the results.", "structure": {"cell": {"a": 7.513, "b": 12.026, "c": 8.195, "beta": 122.33}, "sites": [["Pd", "2a", 0, 0, 0], ["Np", "2c", 0, 0, 0.5], ["I", "4i", 0.459, 0, 0.733], ["I", "8j", 0.0121, 0.1639, 0.2241]], "relaxed_in": "r²SCAN+rVV10", "starting_structure": "a calculated one from the Alexandria database"}, "values": {"sites": {"Pd": {"Vzz_1e21_V_per_m2": null}, "Np": {"Vzz_1e21_V_per_m2": null}, "I1": {"Vzz_1e21_V_per_m2": 19.5, "asymmetry": 0.24, "Vzz_axis": "towards a neighbouring Np", "isotope": "127I", "quadrupole_coupling_size_MHz": 324, "highest_NQR_line_MHz": 96.0}, "I2": {"Vzz_1e21_V_per_m2": 51.2, "asymmetry": 0.53, "Vzz_axis": "towards a neighbouring Pd", "isotope": "127I", "quadrupole_coupling_size_MHz": 851, "highest_NQR_line_MHz": 243}}}, "ground_state": {"method": "r²SCAN+rVV10", "program": "dft", "energy_above_hull_meV_per_atom": 46, "magnetic_order": "antiferromagnetic"}, "notes_on_the_results": {"notes": ["In 10²¹ V/m², Vzz comes out as −20.2 (asymmetry 0.03) at Pd. That isn't given as a value, since it's what is left of large parts that cancel, on which our codes have disagreed.", "In 10²¹ V/m², Vzz comes out as +17.8 (asymmetry 0.57) at Np. That isn't given as a value, since the f shell may be partly filled, and this calculation can't be relied on for which of its orbitals are filled.", "By Löwdin's projections, I1's p orbital along the axis of Vzz holds 1.62 electrons, and the two across it 1.80 each on average; I2's p orbital along the axis of Vzz holds 1.51 electrons, and the two across it 1.80 each on average. These counts move charge from anions to cations, so they compare only between sites with like neighbours, and to about 0.03 electron. In our tests such counts followed large changes of a gradient, but not always those of about 10%.", "The remaining notes are on the crystal's structure and ground state.", "Started from a learned potential's guess instead, DFT relaxes the crystal into another form, with space group C2/m and 39.31 Å³ per atom, which is 10 meV per atom lower, and which the energy above the hull doesn't count.", "The ground state's band edges weren't searched for again with spin–orbit coupling, so its gap with that may be too wide."]}, "run_times": {"this_property": ["r²SCAN+rVV10 single point with electric field gradients (16 atoms, 72 k-points, spin-polarised): 2.5 min on 16 vCPUs (Intel Xeon).", "r²SCAN+rVV10 single point (16 atoms, 72 k-points, spin-polarised): 63 s on 16 vCPUs (AMD EPYC).", "Together these used 57 vCPU-minutes."]}}